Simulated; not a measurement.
{"formula": "Ca3Au4", "space_group": "R-3", "property": "surface energy and work function", "of": {"face": "(1 0 -1 1)", "termination": "half a plane of Au, with Ca at 0.15 Å, Au at 0.29 Å and Au at 1.17 Å beneath it as cut"}, "method": {"name": "r²SCAN on a slab", "program": "dft", "known_error": "In our r²SCAN tests, work functions were 0.2 eV too low on average and up to 0.7 (37 faces of 16 crystals), and five elements' mean surface energies within 21% of measurement; compounds' are untested."}, "notes": ["The surface stress is rough: in our test on one face of a metal, it went from 0.8 to 1.9 N/m with the mesh and the thickness.", "The cut leaves half of one plane on each side, and a face that ends in a whole plane can have very different values.", "The cut breaks 27.8 Ca–Au (2.94 to 3.38 Å), 8.2 Au–Au (2.94 to 3.02 Å) and 1.6 Ca–Ca (3.57 Å) bonds per nm², for the two new faces together.", "The slab is bare and stoichiometric. A learned potential (PET-OMat) chose its cut and starting positions, from which r²SCAN relaxed it. A reconstruction may have been missed, and no other thickness was tried.", "The values leave out spin–orbit coupling."], "values": {"surface_energy_J_per_m2": 0.84, "work_function_eV": 3.17, "tensile_surface_stress_averaged_over_directions_N_per_m": 1.4, "outer_atoms_move_out_from_slab_middle_A": {"Au": 0.51}}, "structure": {"cell": {"a": 13.765, "c": 5.932}, "sites": [["Ca", "18f", 0.0456, 0.2089, 0.2373], ["Au", "3a", 0, 0, 0], ["Au", "3b", 0, 0, 0.5], ["Au", "18f", 0.0544, 0.444, 0.39]], "relaxed_in": "r²SCAN", "starting_structure": "a calculated one from the Materials Project", "slab": {"atoms": 56, "thickness_A": 10.6, "surface_cell": {"a": 8.19, "b": 14.99, "gamma": 95.5}}}, "ground_state": {"method": "r²SCAN", "program": "dft", "energy_above_hull_meV_per_atom": 2, "magnetic_order": "none"}, "notes_on_the_results": {"notes": ["Another cut of this face gives 0.82 J/m², as the mean of its two sides."]}, "run_times": {"this_property": ["The learned potential PET-OMat, first guess at the structure, which DFT may not use (14 atoms): 10 s on 4 vCPUs (Intel Xeon).", "The learned potential PET-OMat, screening and relaxations of candidate slabs, 3 runs (at most 112 atoms): from 97 s (1 face) to 6.8 min (13 faces) on 16 vCPUs, summing to 10 min.", "r²SCAN relaxation in a fixed cell, 5 runs (cell with vacuum): from 64 s (28 atoms, 35 k-points, 5 steps) to 2.4 min (56 atoms, 15 k-points, 5 steps) on 16 vCPUs (AMD EPYC), summing to 8.4 min.", "r²SCAN single point, 9 runs: from 48 s (14 atoms, 637 k-points) to 2.6 min (28 atoms, 364 k-points) on 16 vCPUs (AMD EPYC), summing to 15 min.", "Together these used 9.1 vCPU-hours.", "These runs were for 5 cuts of its faces together."]}}